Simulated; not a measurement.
{"material": "amorphous Al₆₈P₂₆Si₆ oxide", "family": "silicate glasses and oxynitrides", "design": {"base": "Al", "second": "Si", "second_percent": 6, "third": "P", "third_percent": 26, "fourth": null, "fourth_percent": 0, "nitrogen": 0}, "nominal_atomic_percent": {"Al": 24.37, "O": 64.16, "P": 9.32, "Si": 2.15}, "method": "One cell of this glass, which learned potentials quenched from the melt and DFT then relaxed. One cell's values scatter about the glass's. Springs kept the hot anions from pairing. So fast a quench leaves more disorder than a real glass has, and the composition may really crystallise or unmix. VASP then calculated the cells in r²SCAN+rVV10 at one k-point, without spin. A cell counts as relaxed if no force is over 0.15 eV/Å. A learned potential proposes how the ions follow a strain or a field, and directions in which it slides are pinned. That can leave one cell's modulus a fifth too high. The moduli are Voigt's averages, an upper bound. Neighbours are counted within 1.32 times the cation's usual distance to its three nearest anions, and their means are over the cations. The mean bond length averages each kind of bond's median. The formation energy is from the elements' crystals and molecules, whose runs had their own cutoff and k-meshes, with no correction. The electrons' responses are plain r²SCAN's. The spectrum is of independent electrons on a finer mesh, with the empty bands raised by HSE06's shift. Tauc's line is fitted where α is 30,000 to 200,000 per cm, and no gap is given where it ends well below the cells' lowest transitions. The index is at 633 nm, from ε∞ in a finite field, with that spectrum's dispersion.", "check_against_measurements": {"summary": "Against measurements on dense films and bulk glasses of oxides and oxynitrides, this method's mean error, and its root-mean-square error in a change, were: density 1% low and 5% (45 cases); Young's modulus 18% low and 21% (29 cases); index 1% high and 3% (34 cases); dielectric constant κ 3% low and 37% (76 cases); Tauc gap 13% low and 23% (31 cases, and 1 with no value). Over amorphous materials of all sorts, they were 1% high and 2% for 50 bond lengths, and 1% high and 13% for 53 coordination numbers. No formation energy or thermal conductivity was compared.", "properties": {"density": {"bar": "met", "least_change_taken_as_resolved": "12%"}, "Young's modulus": {"bar": "missed, with an error in a change of 21% (23% among films), against a bar of 11% and 64% for predicting no change", "least_change_taken_as_resolved": "26%"}, "refractive index": {"bar": "missed, with an error in a change of 4.1% among films, against a bar of 3.5% and 19% for predicting no change", "least_change_taken_as_resolved": "7%"}, "dielectric constant κ": {"bar": "missed, with an error in a change of 37% (45% among films), against a bar of 15% and 90% for predicting no change", "least_change_taken_as_resolved": "57%"}, "Tauc gap": {"bar": "missed, with an error in a change of 23%, against a bar of 9% and 39% for predicting no change", "least_change_taken_as_resolved": "26%"}, "mean bond length": {"bar": "missed, with an error in a change of 2.7% among films, against a bar of 2% and 22% for predicting no change", "least_change_taken_as_resolved": "4%"}, "mean coordination number": {"bar": "missed, with an error in a change of 13% (15% among films), against a bar of 10% and 69% for predicting no change", "least_change_taken_as_resolved": "17%"}}}, "atoms_in_the_cell": {"Al": 25, "O": 66, "P": 9, "Si": 3}, "density_g_per_cm3": 2.618, "youngs_modulus_gpa": 61.156, "mean_coordination": 4.135, "mean_bond_length_angstrom": 1.701, "formation_energy_ev_per_atom": -2.968, "bulk_modulus_gpa": 20.398, "shear_modulus_gpa": 30.568, "failures": [], "structure_from_the_learned_potential": {"cubic_cell_side_angstrom": 10.985, "positions_angstrom": {"Al": [[8.136, 2.746, 5.986], [10.738, 5.306, 10.393], [7.219, 9.182, 8.532], [5.31, 8.936, 3.104], [5.643, 5.063, 10.288], [1.358, 0.936, 4.785], [4.13, 8.822, 8.981], [6.052, 1.11, 2.495], [3.863, 3.358, 8.611], [1.772, 0.726, 1.936], [5.296, 8.864, 6.509], [10.326, 9.634, 8.093], [4.547, 2.196, 0.667], [3.959, 10.932, 4.487], [0.007, 2.975, 1.206], [3.172, 0.638, 10.087], [9.673, 10.119, 4.368], [2.738, 6.044, 10.128], [4.837, 5.336, 4.804], [5.848, 10.433, 10.888], [3.265, 6.245, 2.512], [0.54, 5.885, 7.499], [4.638, 7.648, 0.66], [5.631, 4.07, 2.212], [8.548, 0.747, 9.973]], "O": [[2.949, 5.968, 0.862], [6.665, 7.833, 3.589], [2.111, 8.317, 5.288], [7.63, 1.609, 2.988], [0.939, 2.132, 2.372], [4.051, 7.834, 2.384], [5.631, 9.114, 0.999], [4.911, 2.462, 2.479], [6.344, 10.283, 7.039], [8.03, 10.263, 4.913], [0.833, 9.519, 7.304], [8.615, 6.797, 4.861], [9.115, 0.445, 0.641], [8.211, 2.384, 9.513], [7.221, 10.553, 9.739], [4.622, 5.217, 3.055], [0.071, 2.094, 10.593], [5.673, 8.336, 8.365], [3.501, 9.048, 7.355], [1.432, 2.46, 5.686], [6.516, 5.688, 4.953], [4.559, 1.38, 5.338], [2.295, 3.301, 7.897], [6.733, 7.866, 6.103], [9.538, 9.017, 0.511], [4.04, 4.971, 9.357], [4.134, 6.77, 5.598], [9.544, 4.504, 9.376], [2.514, 10.886, 5.814], [5.216, 10.735, 3.12], [10.783, 0.325, 4.805], [8.664, 9.646, 7.471], [6.472, 2.914, 5.452], [0.217, 4.259, 6.954], [8.92, 3.15, 4.45], [0.009, 6.217, 4.644], [0.484, 4.524, 0.683], [10.541, 8.411, 9.325], [4.364, 10.352, 9.832], [5.771, 6.455, 0.236], [0.491, 10.56, 1.214], [9.473, 10.021, 2.65], [1.705, 0.39, 9.284], [5.005, 2.681, 7.47], [4.203, 3.876, 5.479], [5.917, 0.984, 0.7], [3.477, 7.721, 10.134], [9.376, 3.074, 1.945], [7.281, 4.078, 2.742], [8.263, 1.189, 6.727], [2.494, 0.348, 3.491], [3.118, 0.951, 0.829], [5.344, 3.806, 0.495], [2.023, 6.25, 6.648], [4.647, 9.313, 4.902], [8.097, 8.052, 9.651], [10.245, 8.626, 5.089], [10.063, 0.148, 9.119], [2.396, 6.145, 4.041], [1.101, 5.876, 9.258], [3.981, 2.192, 9.902], [9.778, 6.674, 10.936], [0.213, 1.98, 7.842], [7.009, 4.562, 9.31], [10.204, 6.929, 6.915], [8.34, 3.784, 7.376]], "P": [[8.274, 3.803, 8.896], [9.964, 10.333, 1.277], [5.054, 2.675, 5.934], [9.456, 7.996, 10.308], [8.339, 2.99, 3.034], [7.1, 7.093, 4.856], [2.592, 6.849, 5.375], [1.065, 3.011, 7.043], [10.106, 7.135, 5.351]], "Si": [[2.166, 9.48, 6.482], [0.342, 1.228, 9.308], [7.794, 10.692, 6.414]]}}, "structure_relaxed_by_dft": {"cubic_cell_side_angstrom": 10.992, "positions_angstrom": {"Al": [[8.139, 2.754, 5.996], [10.747, 5.297, 10.399], [7.231, 9.19, 8.537], [5.31, 8.942, 3.113], [5.649, 5.066, 10.301], [1.364, 0.941, 4.776], [4.13, 8.831, 8.991], [6.051, 1.111, 2.492], [3.865, 3.36, 8.62], [1.771, 0.708, 1.932], [5.3, 8.887, 6.518], [10.335, 9.653, 8.092], [4.54, 2.201, 0.668], [3.963, 10.942, 4.488], [10.988, 2.969, 1.22], [3.171, 0.638, 10.091], [9.695, 10.108, 4.365], [2.744, 6.046, 10.14], [4.834, 5.34, 4.806], [5.857, 10.448, 10.887], [3.256, 6.246, 2.508], [0.538, 5.89, 7.506], [4.662, 7.665, 0.667], [5.622, 4.076, 2.214], [8.554, 0.751, 9.98]], "O": [[2.918, 5.957, 0.867], [6.656, 7.835, 3.598], [2.12, 8.335, 5.298], [7.629, 1.604, 2.991], [0.918, 2.101, 2.379], [4.058, 7.834, 2.383], [5.644, 9.131, 0.997], [4.911, 2.462, 2.482], [6.359, 10.297, 7.034], [8.05, 10.25, 4.911], [0.83, 9.542, 7.298], [8.602, 6.819, 4.876], [9.128, 0.427, 0.634], [8.216, 2.387, 9.521], [7.23, 10.563, 9.743], [4.613, 5.22, 3.06], [0.07, 2.096, 10.605], [5.676, 8.361, 8.372], [3.504, 9.062, 7.365], [1.426, 2.456, 5.694], [6.512, 5.696, 4.959], [4.558, 1.387, 5.337], [2.305, 3.3, 7.892], [6.718, 7.871, 6.112], [9.573, 9.012, 0.505], [4.047, 4.975, 9.364], [4.128, 6.77, 5.606], [9.546, 4.502, 9.387], [2.524, 10.907, 5.816], [5.222, 10.74, 3.124], [10.807, 0.301, 4.816], [8.674, 9.651, 7.471], [6.474, 2.904, 5.47], [0.226, 4.262, 6.96], [8.908, 3.151, 4.453], [10.963, 6.189, 4.618], [0.477, 4.516, 0.693], [10.55, 8.425, 9.315], [4.368, 10.362, 9.843], [5.776, 6.452, 0.254], [0.498, 10.554, 1.204], [9.499, 10.021, 2.647], [1.704, 0.391, 9.284], [4.998, 2.676, 7.474], [4.213, 3.876, 5.481], [5.917, 0.991, 0.699], [3.496, 7.72, 10.151], [9.373, 3.067, 1.952], [7.272, 4.066, 2.743], [8.291, 1.188, 6.715], [2.501, 0.34, 3.487], [3.117, 0.947, 0.828], [5.334, 3.811, 0.499], [2.009, 6.267, 6.64], [4.649, 9.321, 4.91], [8.113, 8.072, 9.659], [10.261, 8.606, 5.065], [10.063, 0.157, 9.118], [2.385, 6.184, 4.04], [1.106, 5.872, 9.263], [3.975, 2.194, 9.91], [9.798, 6.679, 10.917], [0.218, 1.989, 7.85], [7.016, 4.557, 9.334], [10.212, 6.925, 6.9], [8.331, 3.785, 7.391]], "P": [[8.276, 3.804, 8.909], [9.979, 10.327, 1.272], [5.055, 2.672, 5.942], [9.476, 8.002, 10.305], [8.335, 2.985, 3.037], [7.093, 7.101, 4.866], [2.59, 6.867, 5.379], [1.071, 3.014, 7.048], [10.106, 7.121, 5.337]], "Si": [[2.171, 9.502, 6.488], [0.339, 1.232, 9.315], [7.813, 10.697, 6.409]]}}, "run_times": ["melt and quench on the learned potential PET-MAD-S 1.6 (with VASP's single points, to correct its pressure), 6 runs (100 to 103 atoms): 4,596 to 6,628 s each on 4 vCPUs (AMD EPYC).", "r²SCAN+rVV10 relaxation in VASP, 6 runs (100 to 103 atoms): 215 to 692 s each on 16 vCPUs (AMD EPYC).", "r²SCAN response to a field in VASP, 4 runs (100 to 101 atoms): 647 to 1,241 s each on 16 vCPUs (AMD EPYC).", "r²SCAN response to a field in VASP (again, by damped steps, as the Born charges had missed their sum rule) (100 atoms): 1,807 s on 16 vCPUs (AMD EPYC).", "r²SCAN+rVV10 force constants in VASP, 4 runs (100 to 101 atoms): 383 to 622 s each on 16 vCPUs (AMD EPYC).", "r²SCAN+rVV10 elastic constants in VASP, 6 runs (100 to 103 atoms): 695 to 1,130 s each on 16 vCPUs (AMD EPYC).", "HSE06 levels in VASP, 4 runs (100 to 101 atoms): 101 to 162 s each on 16 vCPUs (AMD EPYC, Intel Xeon).", "r²SCAN optical spectrum in VASP, 4 runs (100 to 101 atoms): 386 to 721 s each on 16 vCPUs (AMD EPYC)."]}